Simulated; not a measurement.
{"formula": "KAgPuCl5", "space_group": "C2/c", "property": "magnetic ground state among collinear orders", "method": {"name": "r²SCAN+U (U = 1 eV on Pu)", "program": "dft", "known_error": "Our tests don't give its error for the magnetic order of a compound of Np or Pu, and it can choose the wrong order, or give one to a crystal that really has none."}, "notes": ["The moments are spins alone, and a site's is that within a sphere whose radius is about 0.4 of its atom's shortest bond.", "The values with spin–orbit coupling rest on a further run, with no atom moved and the spins started along c. All the others leave it out. A small change in an actinide's spin doesn't show that the coupling matters little.", "The moments on plutonium are the spins alone, without the orbital moment, which opposes the spin and is usually as large or larger. The real moments on plutonium, and their order, may be quite different, or they may vanish. With five 5f electrons plutonium's real moment is about 1 μB at most, and with six it is zero, so a larger spin here doesn't mean a larger real moment.", "With spin–orbit coupling a gap in r²SCAN+U is usually too narrow, so it needn't be nearer the real one than the gap without."], "caution": "Some of these results are doubtful; see the notes after them.", "structure": {"cell": {"a": 8.783, "b": 12.278, "c": 10.072, "beta": 111.48}, "sites": [["K", "4e", 0, 0.3566, 0.25], ["Ag", "4e", 0, 0.6825, 0.25], ["Pu", "4a", 0, 0, 0], ["Cl", "4e", 0, 0.0944, 0.25], ["Cl", "8f", 0.1272, 0.1958, 0.6113], ["Cl", "8f", 0.1852, 0.4419, 0.9527]], "relaxed_in": "r²SCAN+U (U = 1 eV on Pu)", "starting_structure": "a calculated one from the Alexandria database"}, "values": {"magnetic_order": "ferromagnetic", "kind_of_order_is_decided_in_this_method": false, "net_moment_μB_per_formula_unit": 5.0, "magnetisation_T": 0.23, "site_moments_μB": {"Pu": 4.72}, "with_spin_orbit": {"sizes_of_spin_moments_μB": {"Pu": 4.56}, "net_spin_moment_μB_per_formula_unit": 4.86}, "without_it_on_the_same_k_points": {"sizes_of_spin_moments_μB": {"Pu": 4.72}, "net_spin_moment_μB_per_formula_unit": 5.0}, "list_of_orders": [{"order": "parallel spins", "energy_meV_per_magnetic_atom": 0}, {"order": "spins opposed in none of the Pu–Pu pairs at 5.04 Å and all at 7.55 Å", "energy_meV_per_magnetic_atom": 0.0}, {"order": "spins opposed in none of the Pu–Pu pairs at 5.04 Å and half at 7.55 Å", "energy_meV_per_magnetic_atom": 0.2}, {"order": "spins opposed in half of the Pu–Pu pairs at 5.04 Å and 3/4 at 7.55 Å", "energy_meV_per_magnetic_atom": 0.8}, {"order": "spins opposed in all of the Pu–Pu pairs at 5.04 Å and all at 7.55 Å", "energy_meV_per_magnetic_atom": 1.8}]}, "ground_state": {"method": "r²SCAN+U", "program": "dft", "energy_above_hull_meV_per_atom": 53}, "notes_on_the_results": {"notes": ["By their coarse meshes of k-points, the list's energies can be several meV off.", "The magnetic order is undecided, since the lowest states are too close to rank with confidence. One of them has opposed spins and no net moment, and the values are for another.", "This is the lowest state found from eight collinear starts. The list's distances and energies, per Pu, are from rougher runs with fewer k-points, on the structure relaxed from parallel spins. With the full k-points, and relaxed only where that promised a gain, the best other state lies within 0.1 meV per Pu of it. In the rougher runs, an opposed order at +1.8 meV per Pu has a gap in r²SCAN+U that is 0.09 eV wider than parallel spins'. The list leaves out further states, from +0.9 up.", "The electrons with a U may settle in several states, and this is the lowest that a search found in this cell."]}}